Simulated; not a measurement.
{"fragment": "IrF", "formula": "IrF", "covered_by": "N*, 4 in the cell, or 3.7 a nm²", "face": "Ir(211)", "about": "Part of a network of reactions for the thermal atomic layer deposition of Ir on itself. The slab was cut from the crystal at rev-vdW-DF2's lattice (a = 3.859 Å), and is 8.5 Å thick, with its lowest 50% of atoms held. It has (111) terraces three atoms wide, between (100) steps. In rev-vdW-DF2's tests of this slab with Cl, CO and an adatom, a finer k-mesh than the energies' moved an energy of adsorption by up to 0.008 eV (0.4%), a wider cell (where the site was the same) by 0.009 eV (0.5%), and more held layers by 0.02 eV (1.2%), where the percentages are of those energies' mean size.", "method": "Plane-wave PAW DFT in our DFT code. rev-vdW-DF2 made the structures and vibrations, from starts that learned potentials proposed, and r²SCAN+rVV10, optB88-vdW and RPBE are single points on those structures. optB88-vdW is close kin to rev-vdW-DF2, so their agreement shows little. RPBE has no dispersion, so it binds large fragments too weakly, to the slab and to each other. A star marks what is adsorbed. Energies are electronic, with no zero-point energy unless they say so. PET-MAD ran with D3 dispersion. The slab is Ir72, with its lowest 36 atoms held, in a cell of 1.09 nm² by 25 Å, with a dipole correction. Its k-mesh is 2×2 shifted for structures and 3×3 shifted for energies, which are extrapolated from a Gaussian smearing of 0.2 eV. Each energy had a search for lower electronic states. rev-vdW-DF2's also tested for a magnet, and the other methods have spin only where it found one. In a bond or a structure the slab's atoms are marked (s) and the layer's (l), and z is from the slab's highest atom under the layer alone. Atoms count as bonded within 1.22 times the sum of their covalent radii plus 0.1 Å, and hollows of different stacking aren't told apart. Wavenumbers are with the slab held still, so by the reduced mass the stretch of a bond to one of its atoms is too low, by up to about half where that atom is much the lighter. The layer is held still too, so the stretch of a heavy atom's bond to one of its light atoms can be several times too low. The layer's copies are spectators, and whatever the equation names is added to them. Every structure has that same count, which stay whole on the slab but are arranged anew, and its energy is taken against the layer alone, as its own search arranged it, which needn't be the lowest way. What is added can squeeze the spectators into the rest of a small cell, which can cost more than on a wide face at this coverage. Only a metal atom that is added, bare or in a complex, may bond to spectators, and not if one of its ligands is their like. Any other bond to one counts as another species, and so as another step. Whether such a layer would form, or last at a process's temperature, isn't tested here.", "the_layer_alone_in_rev-vdW-DF2": {"copies_by_their_bonds": {"N to 2 Ir": 3, "N to 3 Ir": 1}}, "known_errors": ["Against 9 binding energies of H, O and small molecules on Ru, Rh and Ir, derived from measurements, the mean absolute error was 0.33 eV (29% of the mean size) in rev-vdW-DF2, 0.49 (43%) in r²SCAN+rVV10, 0.33 (29%) in optB88-vdW and 0.29 (25%) in RPBE. In rev-vdW-DF2, all of them were too strong. RPBE's error is mostly that of NH₃ and two alkanes, which it binds too weakly or not at all. In rev-vdW-DF2, 7 differences between them of over 0.2 eV (0.61 on average) were 25% off, and 100% had the right sign. So rev-vdW-DF2 missed our pass mark (0.2 eV and 25%, with differences under 50% off and 85% right in sign). Trends between faces are barely tested. No measured case had a halogen, a precursor or a large ligand, or was on Mo or a compound.", "In all 26 whole reactions that were checked against tabulated enthalpies (of metal halides, carbonyls and RuO₄), all four methods put the way from the gaseous precursor to the film too far uphill, by a mean 1.6 to 1.9 eV a molecule (47% to 57% of the mean size). Their spread doesn't show this error, and how it's shared among the steps is unknown.", "That check is of clean faces. Among spectators only two values were checked, water's binding among O on Ru and CO's barrier to burning among O on Rh (with 0.44 of a layer, against the measured 0.5), and the mean absolute error was 0.18 eV (20% of the mean size) in rev-vdW-DF2, 0.33 (37%) in r²SCAN+rVV10, 0.18 (21%) in optB88-vdW and 0.27 (30%) in RPBE. These are too few for a pass.", "A lower arrangement may exist. A fragment that is no step's reactant has seldom had such a start.", "Of 161 random states and tops on covered faces, a search twice as long from another seed found one lower by over 0.1 eV for 29 (18%), by 1.12 eV at most, and only a higher one for 25. It found one for 1 of the 2 that had none.", "In 14 random cases with no spin in the narrower cells, VASP's r²SCAN+rVV10 gave the saddles' heights over their two ends within 0.008 eV of this program's on average (1.0% of their mean size), and 0.04 eV at worst."], "search": "The learned potential PET-MAD relaxed 68 starts, and then 32 changes to the lowest. Another learned potential relaxed the lowest again. DFT relaxed 3 of the proposed structures.", "reaction": "Ir(solid) + HF(g) → IrF* + 0.5 H2(g)", "its_energy_eV": {"covered": {"rev-vdW-DF2": 0.04, "r²SCAN+rVV10": -0.05, "optB88-vdW": -0.01, "RPBE": 0.16, "range": "0.21 eV, of values near zero (0.09 eV without RPBE)", "signs": "differ"}, "clean": {"rev-vdW-DF2": -0.24, "r²SCAN+rVV10": -0.35, "optB88-vdW": -0.31, "RPBE": -0.16}}, "rise_from_the_clean_face_eV": {"rev-vdW-DF2": 0.28, "r²SCAN+rVV10": 0.3, "optB88-vdW": 0.3, "RPBE": 0.32, "range": "0.04 eV, 13% of their mean size (0.02 eV without RPBE)", "signs": "agree"}, "in_rev-vdW-DF2": {"bonded": "Ir to 5 Ir", "bonded_on_the_clean_face": "Ir to 5 Ir", "bonds_to_the_slab_Å": {"Ir1–Ir(s)": [2.58, 2.58, 2.59, 2.59, 2.72]}, "own_bonds_Å": {"Ir1–F2": 1.89}, "bader_charge_e": -0.15, "bader_charges_e": {"Ir1": 0.39, "F2": -0.53}, "work_function_eV": {"the_layer_alone": 6.01, "with_it": 6.25}, "wavenumbers_cm-1": "68 72 107 122 141 596", "to_the_nearest_spectators_Å": ["Ir1–N(l) 4.19", "Ir1–N(l) 4.19", "Ir1–N(l) 5.57"], "structure_Å": "Ir1 0.00 0.00 0.64; F2 0.24 0.29 2.50; Ir(s) -1.00 0.95 -1.55; Ir(s) 1.13 -0.79 -1.55; Ir(s) 1.46 1.79 -0.79; Ir(s) -2.36 -0.81 -0.04; Ir(s) -0.32 -2.47 -0.04; N(l) 0.00 -4.19 0.73; N(l) -4.11 -0.83 0.73; N(l) 5.12 2.12 1.18"}, "run_times": ["a search for a fragment's layers with the learned potential PET-MAD (96 atoms): 7,419 s on 16 vCPUs (AMD EPYC).", "anneals by molecular dynamics, and relaxations with a learned potential, and not DFT (76 atoms): 122 s on one shared H100.", "relaxations with a learned potential, and not DFT, 2 runs (76 to 78 atoms): 1 s each on one shared H100.", "rev-vdW-DF2 relaxation of a slab in our DFT code, 7 runs (76 to 78 atoms): 93 to 424 s each on 16 vCPUs (AMD EPYC, Intel Xeon).", "rev-vdW-DF2 single point on a slab in our DFT code, with a search for lower electronic states, 3 runs (76 to 78 atoms): 29 to 1,035 s each on 16 vCPUs (AMD EPYC, Intel Xeon).", "a search for a fragment's poses with the learned potential PET-MAD (74 atoms): 228 s on 16 vCPUs (Intel Xeon).", "a search for a fragment's poses among spectators with the learned potential PET-MAD (78 atoms): 182 s on 16 vCPUs (AMD EPYC).", "r²SCAN+rVV10 single point on a slab in our DFT code, with a search for lower electronic states, 2 runs (76 to 78 atoms): 219 to 226 s each on 16 vCPUs (AMD EPYC).", "optB88-vdW single point on a slab in our DFT code, with a search for lower electronic states, 2 runs (76 to 78 atoms): 43 to 59 s each on 16 vCPUs (AMD EPYC).", "RPBE single point on a slab in our DFT code, with a search for lower electronic states, 2 runs (76 to 78 atoms): 78 to 131 s each on 16 vCPUs (AMD EPYC, Intel Xeon).", "rev-vdW-DF2 force constants of an adsorbate by finite differences in our DFT code (78 atoms): 486 s on 16 vCPUs (Intel Xeon)."]}